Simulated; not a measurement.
{"formula": "Ca3Co2O6", "space_group": "C2/c", "property": "surface energy and band edges", "of": {"face": "(1 1 0)", "terminations": ["O, with CaCo at 0.26 Å, O at 0.50 Å and Ca at 1.09 Å beneath it as cut", "Ca, with O at 0.17 Å, O at 0.52 Å, Co at 0.76 Å and O at 1.00 Å beneath it as cut"]}, "method": {"name": "r²SCAN+U (U = 2.3 eV on Co) on a slab", "program": "dft"}, "notes": ["The cut breaks 25.4 Ca–O (2.35 to 2.59 Å) and 7.6 Co–O (1.90 to 2.03 Å) bonds per nm², for the two new faces together.", "The slab's two sides differ, so its energy and stress are their means, and any pair of numbers is in the order of the terminations.", "With a U, the d or f electrons at a face may have several states, and no other was sought.", "The slab is bare and stoichiometric. A learned potential (PET-OMat) chose its cut.", "The remaining notes are on the crystal's structure and ground state.", "In our tests on oxides, the gap in r²SCAN with a U missed measured ones by 0.5 eV on average, and was about as often too wide as too narrow.", "r²SCAN+U can choose the wrong magnetic order, or give one to a crystal that really has none.", "With a U, an order of the d orbitals can distort a crystal far more than it really does."], "caution": "Some of these results are doubtful; see the notes after them.", "values": {"mean_surface_energy_J_per_m2": null, "ionisation_energy_eV": null, "electron_affinity_eV": null}, "structure": {"cell": {"a": 8.659, "b": 9.025, "c": 6.297, "beta": 93.5}, "sites": [["Ca", "4e", 0, 0.1214, 0.25], ["Ca", "8f", 0.1809, 0.4363, 0.3822], ["Co", "4c", 0.25, 0.25, 0], ["Co", "4e", 0, 0.7567, 0.25], ["O", "8f", 0.0617, 0.3507, 0.0436], ["O", "8f", 0.1235, 0.085, 0.9117], ["O", "8f", 0.219, 0.3132, 0.7107]], "relaxed_in": "r²SCAN+U (U = 2.3 eV on Co)", "starting_structure": "a calculated one from the Materials Project", "slab": {"atoms": 132, "thickness_A": 18.7, "surface_cell": {"a": 6.3, "b": 12.51, "gamma": 92.4}}}, "ground_state": {"method": "r²SCAN+U", "program": "dft", "energy_above_hull_meV_per_atom": 30, "magnetic_order": "antiferromagnetic", "kind_of_order_is_decided_in_this_method": false}, "notes_on_the_results": {"notes": ["Those differ slightly, which adds to the error of any difference between the runs, and can by itself fail a check.", "As cut, the slab has an electric field inside, from a polar cut or from charge that passes between its sides, and it wasn't relaxed. Another termination of this face needn't have one. Such a field tilts a slab's levels, and makes its energy depend on its thickness. So its figures are unreliable, and none is given as a value.", "The remaining notes are on the crystal's structure and ground state.", "The crystal's relaxation began in space group R-3c with 22 atoms in the primitive cell, and didn't keep that symmetry."], "on_the_method": {"known_error": "None applies, since it gives no value."}}, "run_times": {"this_property": ["The learned potential PET-OMat, first guess at the structure, which DFT may not use (44 atoms): 13 s on 4 vCPUs (AMD EPYC).", "The learned potential PET-OMat, screening and relaxations of candidate slabs, 6 runs: from 12 s (at most 96 atoms) to 15 min (at most 200 atoms, 10 faces) on 16 vCPUs (AMD EPYC), summing to 28 min.", "r²SCAN+U relaxation in a fixed cell, 9 runs (spin-polarised): from 50 s (44 atoms, 24 k-points, 5 steps) to 18 min (132 atoms, 9 k-points, cell with vacuum, 7 steps) on 16 vCPUs, summing to 70 min.", "r²SCAN+U single point, 15 runs (spin-polarised): from 15 s (44 atoms, 36 k-points) to 22 min (220 atoms, 4 k-points, cell with vacuum) on 16 vCPUs, summing to 74 min.", "r²SCAN+U single point, 2 runs (132 atoms, spin-polarised, cell with vacuum): 34 min (45 k-points) and 65 min (42 k-points) on 32 vCPUs.", "r²SCAN+U single point with band energies, 3 runs (spin-polarised): from 20 s (44 atoms, 16 k-points, bands at 1 k-point) to 43 min (220 atoms, 4 k-points, bands at 14 k-points, cell with vacuum) on 16 vCPUs (Intel Xeon), summing to 74 min.", "HSE06 single point with band energies (44 atoms, 16 k-points, bands at 1 k-point, spin-polarised): 1.9 min on 32 vCPUs (AMD EPYC).", "HSE06 single point, with its SCF unconverged, 3 runs (4 k-points, spin-polarised, cell with vacuum): from 19 min (88 atoms) to 65 min (132 atoms) on 32 vCPUs (Intel Xeon), summing to 2.2 h.", "HSE06 single point (132 atoms, 4 k-points, spin-polarised, cell with vacuum): 10 h on 32 vCPUs (Intel Xeon).", "r²SCAN+U single point, with its SCF unconverged (132 atoms, 9 k-points, spin-polarised, cell with vacuum): 48 min on 32 vCPUs (Intel Xeon).", "r²SCAN+U single point (132 atoms, 9 k-points, spin-polarised, cell with vacuum): 3.0 h on 32 vCPUs (AMD EPYC).", "Together these used 633 vCPU-hours.", "These runs were for 4 cuts of its faces together."]}}